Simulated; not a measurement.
{"formula": "KCuP2O6", "space_group": "C2/c", "property": "refractive index and optical absorption", "method": {"name": "r²SCAN by independent particles, moved to HSE06's gap, without excitons, local fields, phonons or spin–orbit coupling", "program": "dft", "known_error": "In our tests on 54 crystals with direct gaps over 1.2 eV, it missed the refractive index measured below the gap by 3% on average, while Abbe numbers were about a quarter too high, and absorption near the edge was often only half the measured."}, "notes": ["The remaining notes are on the crystal's structure and ground state.", "r²SCAN binds monovalent Cu in oxides too weakly against divalent Cu and the metal, by about 0.1 eV for each Cu atom in our test against measurement. So it makes Cu₂O unstable against CuO and Cu, though the real one is stable.", "r²SCAN puts Cu's and Ag's filled d levels too high, so such a compound's gap is typically 0.8 to 1.5 eV too narrow, and can close."], "structure": {"cell": {"a": 10.545, "b": 11.883, "c": 4.656, "beta": 99.09}, "sites": [["K", "4e", 0, 0.1222, 0.25], ["Cu", "4e", 0, 0.6755, 0.25], ["P", "8f", 0.2106, 0.4253, 0.1751], ["O", "8f", 0.1248, 0.3271, 0.0761], ["O", "8f", 0.1486, 0.0882, 0.7876], ["O", "8f", 0.1647, 0.4673, 0.4703]], "relaxed_in": "r²SCAN", "starting_structure": "a calculated one from the Alexandria database"}, "values": {"refractive_index_at_long_wavelengths": 1.59, "electronic_permittivity": 2.53, "refractive_index_at_589_nm": 1.61, "refractive_index_at_589_nm_by_polarisation": {"along c": 1.59, "along b": 1.61, "perpendicular to the bc plane": 1.62}, "birefringence_at_long_wavelengths": 0.032, "birefringence_at_589_nm": 0.034, "abbe_number": 59, "onset_of_direct_absorption_at_1_per_μm_eV": 5.11, "onset_above_band_gap_eV": 0.48, "onset_of_direct_absorption_at_10_per_μm_eV": 6.93, "direct_absorption_at_589_nm_per_μm": 0, "efficiency_of_an_ideal_solar_cell_0.5_μm_thick_by_direct_absorption_percent": 0.0}, "ground_state": {"method": "r²SCAN", "program": "dft", "energy_above_hull_meV_per_atom": 62, "magnetic_order": "none"}, "notes_on_the_results": {"notes": ["Every transition is moved up by 1.43 eV, which makes the least direct gap 4.64 eV, as in HSE06. That is also its band gap, to within 0.02 eV.", "The transition across r²SCAN's least direct gap, at Γ, is forbidden or nearly so: its Kane energy 2|p|²/m is under 0.01 eV. No transition at that point up to 3.0 eV higher has a mean Kane energy of 1 eV.", "Direct absorption that is under 1 per μm, but can still matter in a thick piece, begins at the least direct gap of 4.64 eV.", "Some polarisation reaches 1 per μm at 4.99 eV, and at 6.14 eV all of them do, a spread of 1.15 eV. The first polarisation lies at 34° from a and the last at 42° from c, 89° apart.", "Up to 12 eV, the mean ε₂, smoothed by 0.1 eV, has a peak of 1.7 at 9.0 eV.", "The onsets share the error of HSE06's gap. In our tests on crystals other than halides to which it gave 4 to 6 eV, HSE06 missed 14 measured band gaps by 0.4 eV on average, nearly always too narrow, and 28 edges of absorption by as much, either way."]}, "run_times": {"this_property": ["HSE06 single point with band energies (20 atoms, 24 k-points, bands at 4 k-points): 19 s on 16 vCPUs (Intel Xeon).", "r²SCAN single point with independent-particle optics (20 atoms, 75 k-points, 136 bands, k·p interpolation between the k-points): 65 s on 4 vCPUs (Intel Xeon).", "r²SCAN single point with independent-particle optics (20 atoms, 75 k-points, 1 k-point for the optics, 32 empty bands): 36 s on 4 vCPUs (Intel Xeon).", "Together these used 12 vCPU-minutes."]}}